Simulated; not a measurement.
{"material": "amorphous Si₅₄Al₂₃Zr₂₃ oxynitride with 9% N", "family": "silicate glasses and oxynitrides", "design": {"base": "Si", "second": "Zr", "second_percent": 23, "third": "Al", "third_percent": 23, "fourth": null, "fourth_percent": 0, "nitrogen": 9}, "nominal_atomic_percent": {"Al": 8.2, "N": 5.79, "O": 58.54, "Si": 19.26, "Zr": 8.2}, "method": "One cell of this glass, which learned potentials quenched from the melt and DFT then relaxed. One cell's values scatter about the glass's. Springs kept the hot anions from pairing. So fast a quench leaves more disorder than a real glass has, and the composition may really crystallise or unmix. VASP then calculated the cells in r²SCAN+rVV10 at one k-point, without spin. A cell counts as relaxed if no force is over 0.15 eV/Å. A learned potential proposes how the ions follow a strain or a field, and directions in which it slides are pinned. That can leave one cell's modulus a fifth too high. The moduli are Voigt's averages, an upper bound. Neighbours are counted within 1.32 times the cation's usual distance to its three nearest anions, and their means are over the cations. The mean bond length averages each kind of bond's median. The formation energy is from the elements' crystals and molecules, whose runs had their own cutoff and k-meshes, with no correction. The electrons' responses are plain r²SCAN's. The spectrum is of independent electrons on a finer mesh, with the empty bands raised by HSE06's shift. Tauc's line is fitted where α is 30,000 to 200,000 per cm, and no gap is given where it ends well below the cells' lowest transitions. The index is at 633 nm, from ε∞ in a finite field, with that spectrum's dispersion.", "check_against_measurements": {"summary": "Against measurements on dense films and bulk glasses of oxides and oxynitrides, this method's mean error, and its root-mean-square error in a change, were: density 1% low and 5% (45 cases); Young's modulus 18% low and 21% (29 cases); index 1% high and 3% (34 cases); dielectric constant κ 3% low and 37% (76 cases); Tauc gap 13% low and 23% (31 cases, and 1 with no value). Over amorphous materials of all sorts, they were 1% high and 2% for 50 bond lengths, and 1% high and 13% for 53 coordination numbers. No formation energy or thermal conductivity was compared.", "properties": {"density": {"bar": "met", "least_change_taken_as_resolved": "12%"}, "Young's modulus": {"bar": "missed, with an error in a change of 21% (23% among films), against a bar of 11% and 64% for predicting no change", "least_change_taken_as_resolved": "26%"}, "refractive index": {"bar": "missed, with an error in a change of 4.1% among films, against a bar of 3.5% and 19% for predicting no change", "least_change_taken_as_resolved": "7%"}, "dielectric constant κ": {"bar": "missed, with an error in a change of 37% (45% among films), against a bar of 15% and 90% for predicting no change", "least_change_taken_as_resolved": "45%"}, "Tauc gap": {"bar": "missed, with an error in a change of 23%, against a bar of 9% and 39% for predicting no change", "least_change_taken_as_resolved": "26%"}, "mean bond length": {"bar": "missed, with an error in a change of 2.7% among films, against a bar of 2% and 22% for predicting no change", "least_change_taken_as_resolved": "4%"}, "mean coordination number": {"bar": "missed, with an error in a change of 13% (15% among films), against a bar of 10% and 69% for predicting no change", "least_change_taken_as_resolved": "17%"}}}, "atoms_in_the_cell": {"Al": 9, "N": 5, "O": 60, "Si": 19, "Zr": 8}, "density_g_per_cm3": 3.107, "youngs_modulus_gpa": 85.973, "mean_coordination": 4.389, "mean_bond_length_angstrom": 1.804, "formation_energy_ev_per_atom": -2.986, "static_dielectric_constant": 7.543, "refractive_index": 1.699, "tauc_gap_ev": 5.008, "bulk_modulus_gpa": 54.89, "shear_modulus_gpa": 34.696, "electronic_dielectric_constant": 2.826, "hse06_gap_between_levels_at_gamma_ev": 4.805, "failures": [], "structure_from_the_learned_potential": {"cubic_cell_side_angstrom": 11.099, "positions_angstrom": {"Al": [[0.921, 2.845, 7.078], [7.943, 9.585, 7.873], [0.243, 3.843, 11.007], [1.783, 1.484, 1.136], [3.533, 5.957, 9.113], [4.581, 1.262, 0.624], [6.897, 2.47, 9.025], [10.387, 0.199, 3.596], [1.664, 2.019, 4.096]], "N": [[0.72, 5.289, 1.112], [6.669, 7.08, 10.989], [5.348, 2.813, 1.224], [5.257, 8.247, 1.689], [9.892, 4.532, 2.993]], "O": [[4.011, 9.792, 3.693], [2.072, 8.96, 10.42], [1.436, 2.767, 2.44], [7.151, 10.508, 6.562], [10.539, 6.76, 8.28], [0.066, 8.976, 6.6], [2.244, 8.155, 1.914], [3.322, 4.261, 9.565], [3.837, 1.633, 10.17], [8.979, 5.399, 6.769], [4.755, 7.358, 4.361], [3.915, 6.598, 10.906], [2.28, 10.109, 7.764], [10.858, 6.736, 5.188], [6.651, 4.461, 6.284], [1.4, 8.843, 4.388], [7.366, 2.039, 10.629], [1.054, 0.42, 3.795], [1.457, 5.029, 3.811], [10.95, 4.397, 9.459], [9.184, 5.909, 0.54], [0.852, 2.947, 5.305], [5.803, 1.403, 4.934], [2.109, 7.186, 6.155], [7.85, 2.993, 2.043], [8.136, 2.822, 7.779], [0.112, 10.591, 9.675], [10.902, 1.418, 7.148], [3.741, 7.721, 8.321], [0.684, 4.65, 7.12], [2.083, 2.334, 8.243], [6.21, 0.951, 8.53], [8.221, 7.925, 7.538], [9.457, 0.082, 5.035], [10.236, 7.209, 2.442], [10.994, 8.614, 0.422], [4.455, 5.582, 7.433], [8.525, 9.023, 1.306], [3.28, 0.768, 1.681], [4.398, 3.226, 6.289], [3.191, 4.499, 1.807], [9.11, 3.198, 5.552], [7.096, 4.479, 11.045], [8.226, 5.866, 9.169], [5.71, 10.997, 0.088], [1.074, 10.945, 0.975], [10.112, 3.012, 0.732], [5.45, 5.505, 1.837], [9.29, 10.689, 7.879], [4.863, 3.728, 3.753], [4.45, 9.272, 6.551], [5.751, 3.689, 8.63], [9.932, 1.703, 2.956], [10.551, 9.797, 2.744], [4.517, 10.109, 9.11], [7.063, 9.735, 9.478], [6.422, 9.387, 3.915], [3.29, 1.715, 4.519], [1.612, 2.652, 10.869], [1.744, 6.258, 9.26]], "Si": [[2.824, 2.748, 9.615], [5.105, 8.585, 3.33], [8.173, 3.993, 6.603], [10.206, 5.711, 1.808], [9.461, 3.023, 2.217], [1.677, 4.458, 2.344], [5.846, 10.885, 9.527], [4.621, 2.533, 4.829], [0.756, 7.948, 5.565], [8.967, 6.579, 7.925], [6.952, 3.052, 0.708], [7.827, 5.853, 10.729], [4.731, 4.073, 2.164], [0.474, 5.524, 8.51], [5.268, 6.758, 0.832], [10.026, 8.661, 1.778], [5.314, 4.183, 7.2], [3.633, 9.334, 8.053], [0.815, 9.865, 10.883]], "Zr": [[3.997, 7.208, 6.193], [10.831, 4.775, 4.911], [6.802, 9.059, 0.469], [5.656, 10.558, 5.309], [2.116, 9.907, 2.942], [0.327, 10.581, 7.724], [1.931, 7.213, 0.292], [8.929, 1.08, 6.528]]}}, "structure_relaxed_by_dft": {"cubic_cell_side_angstrom": 11.067, "positions_angstrom": {"Al": [[0.893, 2.828, 7.065], [7.891, 9.551, 7.826], [0.241, 3.819, 10.968], [1.78, 1.475, 1.148], [3.532, 5.946, 9.081], [4.568, 1.259, 0.635], [6.903, 2.473, 9.014], [10.372, 0.19, 3.608], [1.7, 2.0, 4.104]], "N": [[0.721, 5.263, 1.107], [6.674, 7.064, 10.952], [5.338, 2.81, 1.228], [5.246, 8.229, 1.671], [9.867, 4.514, 2.981]], "O": [[4.007, 9.78, 3.677], [2.07, 8.932, 10.366], [1.459, 2.754, 2.454], [7.084, 10.463, 6.527], [10.514, 6.753, 8.257], [0.016, 8.971, 6.557], [2.265, 8.125, 1.896], [3.294, 4.245, 9.525], [3.833, 1.623, 10.145], [8.975, 5.382, 6.725], [4.719, 7.343, 4.34], [3.926, 6.568, 10.864], [2.232, 10.082, 7.734], [10.806, 6.71, 5.165], [6.626, 4.461, 6.272], [1.422, 8.781, 4.375], [7.366, 2.019, 10.614], [1.064, 0.411, 3.814], [1.458, 5.035, 3.805], [10.919, 4.382, 9.426], [9.185, 5.899, 0.513], [0.879, 2.937, 5.294], [5.863, 1.449, 4.947], [2.059, 7.159, 6.204], [7.829, 2.968, 2.062], [8.121, 2.834, 7.757], [0.083, 10.574, 9.651], [10.815, 1.439, 7.121], [3.735, 7.707, 8.301], [0.686, 4.635, 7.096], [2.057, 2.296, 8.221], [6.211, 0.962, 8.496], [8.196, 7.898, 7.498], [9.422, 0.064, 5.027], [10.207, 7.183, 2.444], [10.978, 8.578, 0.421], [4.441, 5.573, 7.434], [8.518, 9.008, 1.297], [3.278, 0.768, 1.705], [4.379, 3.218, 6.298], [3.19, 4.498, 1.795], [9.067, 3.18, 5.503], [7.097, 4.458, 11.021], [8.212, 5.824, 9.121], [5.69, 10.977, 0.086], [1.09, 10.905, 0.972], [10.083, 2.995, 0.734], [5.458, 5.498, 1.847], [9.223, 10.672, 7.862], [4.832, 3.732, 3.759], [4.398, 9.261, 6.518], [5.745, 3.686, 8.634], [9.926, 1.686, 2.952], [10.558, 9.768, 2.739], [4.476, 10.108, 9.078], [7.018, 9.698, 9.427], [6.411, 9.374, 3.9], [3.328, 1.662, 4.536], [1.608, 2.631, 10.846], [1.744, 6.247, 9.229]], "Si": [[2.807, 2.728, 9.585], [5.096, 8.561, 3.31], [8.153, 3.986, 6.567], [10.184, 5.693, 1.796], [9.442, 3.006, 2.225], [1.681, 4.449, 2.342], [5.814, 10.867, 9.491], [4.638, 2.533, 4.839], [0.732, 7.925, 5.559], [8.949, 6.557, 7.886], [6.942, 3.034, 0.72], [7.82, 5.834, 10.684], [4.727, 4.071, 2.165], [0.478, 5.514, 8.48], [5.273, 6.738, 0.822], [10.013, 8.634, 1.777], [5.3, 4.179, 7.204], [3.593, 9.316, 8.027], [0.813, 9.837, 10.837]], "Zr": [[3.955, 7.182, 6.166], [10.799, 4.755, 4.899], [6.793, 9.046, 0.461], [5.587, 10.552, 5.259], [2.111, 9.873, 2.934], [0.284, 10.578, 7.689], [1.943, 7.185, 0.279], [8.818, 1.067, 6.491]]}}, "run_times": ["melt and quench on the learned potential PET-MAD-S 1.6 (with VASP's single points, to correct its pressure), 6 runs (98 to 104 atoms): 5,501 to 5,836 s each on 4 vCPUs (AMD EPYC).", "r²SCAN+rVV10 relaxation in VASP, 6 runs (98 to 104 atoms): 356 to 643 s each on 16 vCPUs (AMD EPYC, Intel Xeon).", "r²SCAN response to a field in VASP, 4 runs (98 to 101 atoms): 844 to 1,912 s each on 16 vCPUs (AMD EPYC, Intel Xeon).", "r²SCAN response to a field in VASP (again, by damped steps, as the Born charges had missed their sum rule), 2 runs (98 to 101 atoms): 1,842 to 2,922 s each on 16 vCPUs (AMD EPYC).", "r²SCAN+rVV10 force constants in VASP, 4 runs (98 to 101 atoms): 401 to 622 s each on 16 vCPUs (AMD EPYC, Intel Xeon).", "r²SCAN+rVV10 elastic constants in VASP, 6 runs (98 to 104 atoms): 624 to 1,229 s each on 16 vCPUs (AMD EPYC, Intel Xeon).", "HSE06 levels in VASP, 4 runs (98 to 101 atoms): 142 to 202 s each on 16 vCPUs (AMD EPYC, Intel Xeon).", "r²SCAN optical spectrum in VASP, 4 runs (98 to 101 atoms): 454 to 698 s each on 16 vCPUs (AMD EPYC, Intel Xeon)."]}